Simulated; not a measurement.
{"formula": "HfZr3O8", "space_group": "I-42m", "property": "point defect", "of": {"defect": "Cl on O's site", "site": ["O", "8i", 0.2501, 0.2501, 0.8487]}, "method": {"name": "r²SCAN supercell at one k-point, searched from several starting structures in PBEsol, corrected for its size, and set against HSE06's band edges, with the energies of the states that are stable or nearly so from a larger supercell of 144 atoms", "program": "VASP 6.6.1, with our DFT code for the band edges and the permittivity, and pydefect 0.10.1 for the correction", "known_error": "Twenty donors' levels were 0.15 eV from measured ones on average, but the seven deeper than 0.1 eV were 0.4 off and the worst 1.4; formation energies were 0.5 eV off for Schottky and Frenkel pairs, nearly all in halides, and a like calculation of neutral oxygen vacancies was 0.8 eV off; those tests had no larger supercell."}, "notes": ["Only the nearest neighbours are listed, so longer bonds may be left out. An element's sites are numbered in the order in which the structure lists them. HSE06 often makes so wide a gap too narrow, by a few tenths of an eV or, in the widest, by over 2 eV, so levels may lie further from one edge or both than is given, and one just inside the true gap may be missed. The edges' error also passes into the formation energies of charged states, and of those with a shallow or localised carrier.", "The remaining notes are on the crystal's structure and ground state.", "The gap in r²SCAN is typically 20 to 30% too narrow, by our tests."], "caution": "Some of these results are doubtful; see the notes after them.", "structure": {"cell": {"a": 5.084, "c": 10.444}, "sites": [["Hf", "2a", 0, 0, 0], ["Zr", "2b", 0, 0, 0.5], ["Zr", "4d", 0, 0.5, 0.25], ["O", "8i", 0.2487, 0.2487, 0.098], ["O", "8i", 0.2501, 0.2501, 0.8487]], "relaxed_in": "r²SCAN", "starting_structure": "an ordered model of a disordered alloy, made by putting other elements into a structure from the Materials Project or the Crystallography Open Database and relaxing it with the learned potential PET-OMat"}, "values": {"host_band_gap_eV": 5.83, "stable_charges": [1, -1], "transition_levels": [{"charges": "+1/-1", "above_valence_band_eV": 4.96, "below_conduction_band_eV": 0.87}], "formation_energy_with_fermi_level_at_valence_band_top_eV": {"+1": -1.63, "0": 3.5, "-1": 8.29}, "formation_energy_with_fermi_level_in_mid_gap_eV": 1.29, "growth_for_these_energies": {"favours_the_defect": "most", "chemical_potentials_from_elements_at_0_K_eV": {"Cl": -2.32, "O": -4.99}, "in_equilibrium_with": ["the phases into which the crystal would decompose, in its place", "solid HfO₂ from the Materials Project", "solid ZrCl₂ from the Materials Project"]}, "capture_of_a_carrier": {"charge_before": -1, "captures": "hole", "zero_phonon_line_eV": 4.79, "relaxation_energy_eV": 0.77, "mean_phonon_energy_meV": 56, "huang_rhys_factor": 13.7, "classical_barrier_to_nonradiative_capture_eV": 5.24, "emission_peak_if_radiative_eV": 4.02, "emission_width_at_300_K_eV": 0.55}}, "ground_state": {"method": "r²SCAN", "program": "our DFT code", "energy_above_hull_meV_per_atom": 32, "magnetic_order": "none"}, "notes_on_the_results": {"notes": ["Charges from +1 to −1 were calculated, in a supercell of 60 atoms whose images lie 9.6 Å apart. There, at one mean-value k-point, away from Γ, VASP relaxed 23 defect structures with PBEsol, and then, with r²SCAN, the best at each charge that the defect held. A relaxation stops, often at its first step in the second functional, once it is predicted to gain under 4 meV more in the first or 8 meV in the second, and that gain is counted. One that runs out of steps may have up to 50 meV left. The size correction (after Kumagai and Oba) uses a static permittivity of 18 to 86 by axis. Each of two sites of O had its own search through the charges. The numbers here are for the site O2, on which the defect costs least in r²SCAN, to within 0.05 eV, at a charge of −1.", "Aligned by the mean electrostatic potential, HSE06's valence-band top lies 0.71 eV below r²SCAN's, and its conduction-band bottom 0.41 eV above r²SCAN's, whose gap is 4.71 eV with the supercell's settings. These values leave out spin–orbit coupling, which hardly changes the ground state's gap. Unless it is said below, a deep level stays put while those edges move, so its depth changes by that edge's shift.", "With r²SCAN, VASP also relaxed the states that are stable or nearly so in a larger supercell, of 144 atoms whose images lie 12.0 Å apart, and corrected them likewise. That changed their energies by −0.17 eV at +1, −0.20 eV at 0, −0.16 eV at 0 with the electron trapped and −0.37 eV at −1. The results include those changes, while the structures, the relaxation that follows a capture and any other state's energy are the first cell's. Counting from the valence-band top, the first cell alone gave (+1/−1) at 5.06 eV. A still larger cell might move (+1/−1) and the formation energy by up to as much again, either way.", "The level (+1/−1) takes more than one electron at once (negative U), and there the charge 0 lies 0.17 eV higher.", "At a charge of +1, it has 3 Zr at 2.41 to 2.61 Å, 1 Hf at 2.60 Å and 6 O at 2.64 to 2.68 Å, where O had 3 Zr at 2.07 to 2.39 Å, 1 Hf at 2.39 Å and 6 O at 2.61 Å. At a charge of −1, it has 3 Zr at 2.46 to 2.52 Å, 7 O at 2.62 to 3.00 Å and 1 Hf at 2.84 Å, where O had 3 Zr at 2.07 to 2.39 Å, 1 Hf at 2.39 Å and 6 O at 2.61 Å, and lies 0.3 Å off the site.", "These energies put the crystal 32 meV per atom above its competing phases of other formulas, so it is taken as level with them, which narrows the chemical potentials' range or fixes them.", "At a charge of −1 the defect can capture a hole from the valence-band top, which frees 4.79 eV. The atoms then move, by 2.9 amu^½ Å in mass-weighted distance, and give 0.77 eV to phonons, so the emission peaks at 4.02 eV. Of that relaxation, 0.23 eV is the correction for the cell's size, mostly for the ions' polarisation beyond it. The motion and its forces are only those within the cell. By the forces that set off that motion, the phonons' mean energy is 56 meV, and so the Huang–Rhys factor is 14. That makes the band 0.49 eV wide at half its height in the cold, and 0.55 eV at 300 K. The two states' parabolas cross 5.2 eV up, which is the classical barrier to capture without light. Any error in HSE06's gap passes into these energies. This capture is at the level (0/−1), 4.79 eV above the valence-band top and 1.04 eV below the conduction-band bottom. That isn't among the levels above, since the state at a charge of 0 misses being stable by 0.17 eV where it comes nearest. In that state, with one unpaired electron and 44% of the atoms' spin on one Zr, it has 3 Zr at 2.44 to 2.51 Å, 6 O at 2.63 to 2.78 Å and 1 Hf at 2.81 Å, where O had 3 Zr at 2.07 to 2.39 Å, 1 Hf at 2.39 Å and 6 O at 2.61 Å, and lies 0.3 Å off the site. Stiff modes rule the phonons' mean energy, so the Huang–Rhys factor is a lower bound. The hole is taken from its band's edge, though by this method it first traps itself in this crystal, by 0.64 eV, which would lower the zero-phonon line by as much. In our tests in GaN, this method's emission peaks were 0.15 to 0.9 eV too low.", "The levels on the other site are only for information, and are from r²SCAN's energies in the first supercell, counted from HSE06's valence-band top. On O1 it costs 0.16 eV less in mid-gap, and has (+1/0) at 5.19 eV; (0/−1) unsettled at 5.28 eV.", "Cl₂ and O₂ are taken as no richer than at 1000 K and 1 bar, and all else is at 0 K. With the Fermi level less than 1.63 eV above the valence-band top its energy is below zero, so it would form until it had pushed the Fermi level back."]}, "run_times": {"this_property": ["Our DFT code, HSE06 single point with band energies (12 atoms, 75 k-points, bands at 7 k-points): 78 s on 16 vCPUs (AMD EPYC).", "Our DFT code, r²SCAN single point with band energies (12 atoms, 147 k-points, bands at 4 k-points): 10 s on 4 vCPUs (AMD EPYC).", "Our DFT code, r²SCAN DFPT Γ-point phonons, permittivity and Born charges with their ground state (12 atoms, 75 k-points, 75-point k-mesh for the density and further k-points of its own for the field's response): 21 s on 16 vCPUs (AMD EPYC).", "pydefect, finite-size charge corrections, 38 runs: 1 to 3 s each on 4 vCPUs (AMD EPYC), summing to 79 s.", "Its runs, timed or not, include those on the perfect crystal, and any on an element, but not those behind its hull of competing phases."]}}